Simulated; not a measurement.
{"formula": "ZrTiZn4", "space_group": "F-43m", "property": "relaxed structure and formation energy", "method": {"name": "r²SCAN", "program": "dft", "known_error": "On alloys and other crystals with few anions or none in our tests, it missed measured formation enthalpies by 0.05 eV per atom and volumes by 1.5% on average. Its competing phases and elements may have used any of our builds. Put on one zero, their energies agreed within 0.13 meV per atom in nine of ten, but about one magnetic run in fifty ended in another state."}, "notes": ["A learned potential took the relaxation's first steps, and DFT finished it. No distortion of lower symmetry was looked for, except any that an order of spins or orbitals brings, so the crystal may be unstable against one.", "The hull is built from a list of measured and predicted phases of these elements, in the same method. Most of those were relaxed by a learned potential and then loosely by DFT, which in a few left the potential's cell as it was.", "In our tests the cohesive energies of 22 transition metals missed by 0.4 eV per atom on average, and a compound carries its elements' errors in proportion.", "The states at the Fermi level are averaged over about 0.1 eV.", "The formation energy is relative to ω-Zr (lower in r²SCAN than its usual form), ω-Ti (lower in r²SCAN than its usual form) and hcp Zn.", "Our list of phases has no other structure of this formula, so none was compared.", "r²SCAN can give a metal moments that are too large, or that the real one lacks, and can choose the wrong order."], "structure": {"cell": {"a": 7.221}, "sites": [["Zr", "4a", 0, 0, 0], ["Ti", "4c", 0.25, 0.25, 0.25], ["Zn", "16e", 0.6249, 0.6249, 0.6249]], "relaxed_in": "r²SCAN", "before_relaxation": {"source": "a calculated one from the Alexandria database", "space_group": "F-43m", "cell": {"a": 7.281}, "sites": [["Zr", "4a", 0, 0, 0], ["Ti", "4c", 0.25, 0.25, 0.25], ["Zn", "16e", 0.6248, 0.6248, 0.6248]]}}, "values": {"formation_energy_eV_per_atom": -0.337, "energy_above_hull_meV_per_atom": 0, "cohesive_energy_eV_per_atom": 3.05, "band_gap_eV": 0.0, "states_at_fermi_level_per_eV_per_atom": 0.37, "unenhanced_sommerfeld_coefficient_mJ_per_K2_per_mol_of_atoms": 0.87, "density_g_per_cm3": 7.07, "volume_Å3_per_atom": 15.69, "magnetic_order": "ferromagnetic", "kind_of_order_is_decided_in_this_method": true, "net_moment_μB_per_formula_unit": 2.52, "dimensions_of_bonding": 3, "is_polar": false, "nearest_neighbours_Å": {"Zn–Zn": 2.55, "Ti–Zn": 2.99, "Zr–Zn": 2.99}, "neighbours": {"Zr": "12 Zn at 2.99 Å and 4 Ti at 3.13 Å", "Ti": "12 Zn at 2.99 Å and 4 Zr at 3.13 Å", "Zn": "6 Zn (3 at 2.55 and 3 at 2.56 Å), 3 Ti at 2.99 Å and 3 Zr at 2.99 Å [icosahedron]"}, "lowest_mixture_of_other_formulas": [{"formula": "Zr3TiZn8", "space_group": "R3m", "share_of_atoms": 0.667, "formation_energy_eV_per_atom": -0.353, "structure_is_from": "the Materials Project"}, {"formula": "TiZn2", "space_group": "P6_3/mmc", "share_of_atoms": 0.333, "formation_energy_eV_per_atom": -0.29, "structure_is_from": "the Materials Project"}], "energy_above_that_mixture_meV_per_atom": -5}, "notes_on_the_results": {"notes": ["The relaxed crystal is itself among the listed phases, one from Alexandria."]}, "run_times": {"relaxation_and_ground_state": ["The learned potential PET-MAD, first guess at the structure, which DFT may not use (6 atoms): 11 s on 4 vCPUs (AMD EPYC).", "r²SCAN single point, 11 runs: from 6 s (6 atoms, 7×7×7 k-mesh, light settings) to 30 s (24 atoms, 108 k-points, spin-polarised, light settings) on 4 vCPUs (AMD EPYC), summing to 2.4 min.", "r²SCAN single point, 4 runs (spin-polarised): from 16 s (24 atoms, 108 k-points, light settings) to 20 s (12 atoms, 500 k-points) on 16 vCPUs (AMD EPYC), summing to 75 s.", "r²SCAN relaxation (6 atoms, 432 k-points, spin-polarised, 4 steps): 14 s on 4 vCPUs (AMD EPYC).", "r²SCAN relaxation, 2 runs (12 atoms, 242 k-points, spin-polarised, 4 steps): 11 to 13 s each on 16 vCPUs.", "r²SCAN single point with band energies (6 atoms, 1,024 k-points, bands at 96 k-points, spin-polarised): 25 s on 4 vCPUs (AMD EPYC).", "Together these used 39 vCPU-minutes."]}}